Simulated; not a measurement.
{"formula": "Fe6OF11", "space_group": "Cm", "property": "magnetic ground state among collinear orders", "method": {"name": "r²SCAN+U (U = 2.5 eV on Fe)", "program": "dft", "known_error": "On oxides and halides with a U in our tests, it told rightly whether a magnet has a net moment or is an antiferromagnet in 158 of 184, missed measured ordered moments by 0.3 μB on average, and gave an order to 10 of 11 that really have none. Its competing phases and elements may have used any of our builds. Put on one zero, their energies agreed within 0.13 meV per atom in nine of ten, but about one magnetic run in fifty ended in another state."}, "notes": ["The moments are spins alone, and a site's is that within a sphere whose radius is about 0.4 of its atom's shortest bond.", "A label such as Fe3 counts that element's sites, in the structure's order.", "In our tests on five chlorides and bromides, the gap in r²SCAN with a U was up to 1.5 eV too narrow. We have tested no fluoride, whose gap may be several eV too narrow.", "With a U, an order of the d orbitals can distort a crystal far more than it really does."], "caution": "Some of these results are doubtful; see the notes after them.", "values": {"magnetic_order": "antiferromagnetic", "kind_of_order_is_decided_in_this_method": true, "net_moment_μB_per_formula_unit": 0.0, "site_moments_μB": {"Fe3": [3.32, -3.32], "Fe6": [3.45, -3.45], "Fe5": [3.43, -3.43], "Fe4": [3.81, -3.81], "Fe2": [3.44, -3.44], "Fe1": [3.45, -3.45], "O": [0.18, -0.18], "F2": [0.04, -0.04], "F7": [0.03, -0.03]}, "list_of_orders": [{"order": "the ground state's order (spins opposed in all of the Fe4–Fe5 pairs at 3.07 Å, all of the Fe2–Fe3 pairs at 3.27 Å, none of the Fe1–Fe2 pairs at 3.28 Å, all of the Fe3–Fe4 pairs at 3.45 Å, all of the Fe2–Fe6 pairs at 3.71 Å and all of the Fe1–Fe6 pairs at 3.73 Å)", "energy_meV_per_magnetic_atom": -53}, {"order": "spins opposed in all of the Fe4–Fe5 pairs at 3.07 Å, all of the Fe2–Fe3 pairs at 3.27 Å, all of the Fe1–Fe2 pairs at 3.28 Å, all of the Fe3–Fe4 pairs at 3.45 Å, all of the Fe2–Fe6 pairs at 3.71 Å and none of the Fe1–Fe6 pairs at 3.73 Å", "energy_meV_per_magnetic_atom": -52}, {"order": "spins opposed in none of the Fe4–Fe5 pairs at 3.07 Å, none of the Fe2–Fe3 pairs at 3.27 Å, none of the Fe1–Fe2 pairs at 3.28 Å, all of the Fe3–Fe4 pairs at 3.45 Å, all of the Fe2–Fe6 pairs at 3.71 Å and all of the Fe1–Fe6 pairs at 3.73 Å", "energy_meV_per_magnetic_atom": -51}, {"order": "parallel spins", "energy_meV_per_magnetic_atom": 0}]}, "structure": {"cell": {"a": 6.608, "b": 6.691, "c": 9.795, "beta": 90.44}, "sites": [["Fe", "2a", 0, 0, 0], ["Fe", "2a", 0.0003, 0, 0.6649], ["Fe", "2a", 0.0292, 0, 0.331], ["Fe", "2a", 0.4908, 0, 0.179], ["Fe", "2a", 0.4935, 0, 0.4926], ["Fe", "2a", 0.5043, 0, 0.8347], ["O", "2a", 0.3181, 0, 0.3208], ["F", "2a", 0.3022, 0, 0.6682], ["F", "2a", 0.3076, 0, 0.0087], ["F", "2a", 0.697, 0, 0.0114], ["F", "2a", 0.699, 0, 0.6658], ["F", "2a", 0.7199, 0, 0.316], ["F", "4b", 0.0019, 0.2011, 0.8357], ["F", "4b", 0.0064, 0.2007, 0.4999], ["F", "4b", 0.0112, 0.2069, 0.1595]], "relaxed_in": "r²SCAN+U (U = 2.5 eV on Fe)", "starting_structure": "a calculated one from the Alexandria database"}, "ground_state": {"method": "r²SCAN+U", "program": "dft", "energy_above_hull_meV_per_atom": 21}, "notes_on_the_results": {"notes": ["By their coarse meshes of k-points, the list's energies can be several meV off.", "The crystal's relaxation began in space group Amm2 with 18 atoms in the primitive cell, and didn't keep that symmetry.", "Spins are opposed in all of the Fe4–Fe5 pairs at 3.07 Å and in none of the Fe1–Fe3 pairs at 3.25 Å. The pairs that F bridges at over 140° are Fe–F–Fe at 3.85 Å (142°), all opposed.", "This is the lowest state found from 52 collinear starts. The list's distances and energies, per Fe, are from rougher runs with fewer k-points, on the structure relaxed from parallel spins. With the two compared states relaxed and with the full k-points, this state lies 56 meV per Fe below parallel spins. The list leaves out further states, from −50 up.", "The electrons with a U may settle in several states, and this is the lowest that a search found in this cell. The orbitals with a U have less symmetry than the starting structure, and the atoms were free to follow."]}}